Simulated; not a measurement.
{"series": "Capture at the levels of Al_i in α-Al₂O₃", "what_changes": "the charge", "about": "These values are gathered from the members' own records, and the series may have further members that aren't given here. A pair of members is compared in the methods that have both. The methods disagree on it if two put it in opposite orders, each by more than any stated margin, and it's otherwise too close to tell if one is within that margin. Signs are counted likewise. A percentage is null where the mean size is within the margin. Agreement between methods doesn't show that they're right.", "quantities": [{"quantity": "the level above the valence band, in eV", "methods_and_checks": ["DFT, in supercells of 120 to 224 sites, with the screened hybrid HSE06, r²SCAN with 1/ε∞ of exact exchange (DD-r²SCAN), the middle-range hybrid HISS and plain r²SCAN. Each has its own band edges and its own curves, along the line between the two charges' minima. A small v is a vacancy. HSE06's levels passed their lab check, missing 55 measured ones, mostly in Si, Ge and GaN, by 0.13 eV on average (10% of the gap), while HISS's and r²SCAN's failed it. HSE06's differences within a host missed by 0.14 eV, nearly their own mean size, its only three in oxides were about 0.4 eV too shallow, and no gate oxide or silicon nitride was checked."], "members": [{"member": "(+3/+2)", "note": "+2 is never the stable charge.", "HSE06": 6.91, "DD-r²SCAN": 8.02, "HISS": 7.7, "r²SCAN": 6.07}, {"member": "(+2/+1)", "note": "+2 is never the stable charge.", "HSE06": 6.16, "DD-r²SCAN": 7.46, "HISS": 6.93, "r²SCAN": 5.57}], "agreement": {"margin": 0.03, "all methods": {"on_each_member's_sign": {"disagree": 0}, "on_each_pair's_order": {"disagree": 0}}, "DD-r²SCAN against HSE06": {"on_each_member's_sign": {"disagree": 0}, "on_each_pair's_order": {"disagree": 0}, "mean_difference": 1.2, "mean_absolute_difference_as_percent_of_the_mean_size": 18.4, "mean_absolute_difference_in_changes_between_members_as_percent_of_their_mean_size": 25.3}, "HISS against HSE06": {"on_each_member's_sign": {"disagree": 0}, "on_each_pair's_order": {"disagree": 0}, "mean_difference": 0.78, "mean_absolute_difference_as_percent_of_the_mean_size": 11.9, "mean_absolute_difference_in_changes_between_members_as_percent_of_their_mean_size": 2.7}, "r²SCAN against HSE06": {"on_each_member's_sign": {"disagree": 0}, "on_each_pair's_order": {"disagree": 0}, "mean_difference": -0.715, "mean_absolute_difference_as_percent_of_the_mean_size": 10.9, "mean_absolute_difference_in_changes_between_members_as_percent_of_their_mean_size": 33.3}}}, {"quantity": "the mean of the two charges' relaxation energies, in eV", "methods_and_checks": ["DFT, in supercells of 120 to 224 sites, with the screened hybrid HSE06, r²SCAN with 1/ε∞ of exact exchange (DD-r²SCAN), the middle-range hybrid HISS and plain r²SCAN. Each has its own band edges and its own curves, along the line between the two charges' minima. A small v is a vacancy. These missed their lab check: 20 in HSE06, mostly in GaN, were too large by 0.17 eV on average (53% of their mean), as an offset and not a factor, though changes within a host were good to 28%."], "members": [{"member": "(+3/+2)", "note": "+2 is never the stable charge. HSE06's, DD-r²SCAN's, HISS's and r²SCAN's rest on an extended curve.", "HSE06": 2.74, "DD-r²SCAN": 3.3, "HISS": 3.35}, {"member": "(+2/+1)", "note": "+2 is never the stable charge.", "HSE06": 1.81, "HISS": 2.05, "r²SCAN": 1.71}]}, {"quantity": "the classical barrier to capturing an electron, in eV, where the level is in the gap and the curves give one under 2.5", "methods_and_checks": ["DFT, in supercells of 120 to 224 sites, with the screened hybrid HSE06, r²SCAN with 1/ε∞ of exact exchange (DD-r²SCAN), the middle-range hybrid HISS and plain r²SCAN. Each has its own band edges and its own curves, along the line between the two charges' minima. A small v is a vacancy. These missed their lab check: half of 16 in HSE06 were 0.12 to 2.3 eV where the measured activation energy is under 0.09, so a high one doesn't show that the real capture is slow."], "members": [{"member": "(+3/+2)", "note": "+2 is never the stable charge. HSE06's is 0.2 to 0.3, by where the extension begins. DD-r²SCAN's, HISS's and r²SCAN's rest on an extended curve."}, {"member": "(+2/+1)", "note": "+2 is never the stable charge. HSE06's, DD-r²SCAN's and HISS's rest on an extended curve.", "HSE06": 0.01, "DD-r²SCAN": 0.08, "HISS": 0.03, "r²SCAN": 0.0}]}, {"quantity": "the classical barrier to capturing a hole, in eV, where the level is in the gap and the curves give one under 2.5", "methods_and_checks": ["DFT, in supercells of 120 to 224 sites, with the screened hybrid HSE06, r²SCAN with 1/ε∞ of exact exchange (DD-r²SCAN), the middle-range hybrid HISS and plain r²SCAN. Each has its own band edges and its own curves, along the line between the two charges' minima. A small v is a vacancy. These missed their lab check: half of 16 in HSE06 were 0.12 to 2.3 eV where the measured activation energy is under 0.09, so a high one doesn't show that the real capture is slow."], "members": [{"member": "(+3/+2)", "note": "+2 is never the stable charge."}, {"member": "(+2/+1)", "note": "+2 is never the stable charge. HSE06's is over 2.5."}]}]}